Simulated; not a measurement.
{"formula": "Y2MnSnO6", "space_group": "R3", "property": "band gap", "method": {"name": "HSE06, without phonons or spin–orbit coupling, but for the values that name the coupling", "program": "dft", "known_error": "In our tests on eight chalcogenides of divalent manganese, HSE06 missed the measured gap by 0.3 eV on average, and was about 1 eV too narrow in the one oxide."}, "notes": ["Whether the gap is direct is judged in the zone of the magnetic cell, which is twice as large as the crystal's primitive cell and folds its bands.", "Excitations within a partly filled d shell can absorb light far below this gap.", "That is with the moments along c, and is only an estimate, since a magnet's band edges may be other states in the two methods.", "The remaining notes are on the crystal's structure and ground state.", "r²SCAN+U can choose the wrong magnetic order, or give one to a crystal that really has none."], "structure": {"cell": {"a": 5.591, "c": 14.543}, "sites": [["Y", "3a", 0, 0, 0], ["Y", "3a", 0, 0, 0.4978], ["Mn", "3a", 0, 0, 0.2219], ["Sn", "3a", 0, 0, 0.7124], ["O", "9b", 0.05, 0.3446, 0.7791], ["O", "9b", 0.0592, 0.689, 0.283]], "relaxed_in": "r²SCAN+U (U = 1.7 eV on Mn)", "starting_structure": "a calculated one from the Alexandria database"}, "values": {"band_gap_eV": 3.34, "gap_type": "direct", "least_direct_gap_eV": 3.34, "band_gap_with_spin_orbit_eV": 3.34, "sizes_of_the_largest_moments_within_atomic_spheres_μB": {"Mn": 4.2}}, "ground_state": {"method": "r²SCAN+U", "program": "dft", "energy_above_hull_meV_per_atom": 59, "band_gap_eV": 2.49, "band_gap_with_spin_orbit_eV": 2.49, "magnetic_order": "antiferromagnetic"}, "notes_on_the_results": {"notes": ["Spin–orbit coupling doesn't change the gap in r²SCAN+U on this structure, and so is taken not to change HSE06's."]}, "run_times": {"this_property": ["HSE06 single point with band energies (20 atoms, 24 k-points, bands at 1 k-point, spin-polarised): 3.8 min on 16 vCPUs (Intel Xeon)."]}}